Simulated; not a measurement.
{"formula": "Y2HfIr4Ge3", "space_group": "P-4m2", "property": "optical response and colour of a metal", "method": {"name": "r²SCAN", "program": "dft", "known_error": "In our tests on 21 metals, its reflectance near 633 nm missed the measured one by 4 percentage points in the median, but by 19 to 28 in copper, TiN and AuAl₂, and in an earlier test by 38 in VN."}, "notes": ["The spectrum is that of independent particles, without local fields or spin–orbit coupling. The free electrons' damping isn't calculated, but taken as 0.1 eV. The transitions between bands are smeared by 0.1 eV, and their lifetimes, which would smooth peaks and dips, are left out.", "A reflectance is a flat surface's at normal incidence, and the colour is that of its mirror reflection in daylight. They and ε are means over polarisations. The film is free-standing and has that mean ε, and the sunlight is AM1.5G. The sphere is far smaller than the wavelength, and a value for a range is a mean over photon energy. The dip is the lowest clear local minimum from 390 to 750 nm, and its place is only rough.", "The lowest plasmon is taken as the first energy at which ε₁ rises through zero with an ε₂ under 2, or under 5 if that zero is sharp. The strongest peak of energy loss can lie far higher. Over 8 eV ε₁ often grazes zero, so the plasmon can be many eV wide, and another zero could have counted. Its energy hasn't been tested against measurement."], "values": {"unscreened_plasma_energy_of_free_electrons_eV": 3.05, "least_unscreened_plasma_energy_over_polarisations_eV": 2.46, "polarisation_of_plasmon_and_onset": "across c", "lowest_plasmon_eV": 17.79, "interband_onset_eV": null, "reflectance_percent": {"450 nm": 46, "550 nm": 42, "633 nm": 43, "650 nm": 44}, "permittivity_at_633_nm": {"ε1": 7.3, "ε2": 15}, "dip_in_reflectance": {"wavelength_nm": 570, "reflectance_percent": 42}, "interband_ε2": {"0.5 eV": 45, "0.75 eV": 28, "1 eV": 25, "1.25 eV": 20, "1.5 eV": 12, "2 eV": 14, "3 eV": 15, "5 eV": 11}, "colour_CIELAB": {"L*": 71, "a*": 2, "b*": -4, "C*": 4}, "sunlight_absorbed_by_an_opaque_piece_percent": 52, "daylight_through_a_10_nm_film_percent": 30, "width_of_hyperbolic_range_eV": 0.0, "absorption_of_a_small_sphere_in_water_um2_per_um3": {"400 to 700 nm": 12, "700 to 1350 nm": 6.4}, "mean_interband_ε2_from_800_to_2500_nm": 25}, "structure": {"cell": {"a": 4.104, "c": 10.932}, "sites": [["Y", "2g", 0, 0.5, 0.2697], ["Hf", "1a", 0, 0, 0], ["Ir", "1c", 0.5, 0.5, 0.5], ["Ir", "1d", 0, 0, 0.5], ["Ir", "2g", 0, 0.5, 0.8497], ["Ge", "1b", 0.5, 0.5, 0], ["Ge", "2g", 0, 0.5, 0.6268]], "relaxed_in": "r²SCAN", "starting_structure": "a calculated one from the Alexandria database"}, "ground_state": {"method": "r²SCAN", "program": "dft", "energy_above_hull_meV_per_atom": 54, "magnetic_order": "none"}, "notes_on_the_results": {"notes": ["The free electrons' plasma energy is 3.05 eV (3.3 across c and 2.5 along c). The plasmon is given for light polarised across c, where the crystal conducts best. That polarisation's ε₁ first rises through zero at 0.94 eV, but with an ε₂ of 18 that is too damped to count as a plasmon. The lowest zero that is sharp, or has little loss, is the plasmon at 17.79 eV.", "Up to 8 eV, the mean ε₂ of the transitions between bands has a local peak of 17 at 2.8 eV. For light polarised across c, the ε₂ of the transitions between bands is already over 1 at 0.3 eV, the lowest energy that is looked at, so no onset is given. A clear window, in which it stays under 1 just above the plasmon, is looked for only where the plasmon lies under 5 eV.", "The absorption of a small sphere of it in water has no strong, clear peak between 0.5 and 5 eV, but rises to 41 μm² per μm³ by 5 eV. The sphere's plasmon needs ε₁ near −3.5 and a small ε₂.", "From 3.78 eV to 4.56 eV, ε₁ is negative for one polarisation and positive for another, and that is the widest of several such stretches. But to count as hyperbolic it has to be larger in size than ε₂ in both, and no such range is 0.05 eV wide. Within that stretch it comes nearest at 3.95 eV, where ε is 2.5 + 11i across c and −2.7 + 12i along c."]}, "run_times": {"this_property": ["r²SCAN single point with independent-particle optics (10 atoms, 324 k-points, 162-point k-mesh for the optics, 170 bands, k·p interpolation between the k-points): 2.4 min on 4 vCPUs (Intel Xeon)."]}}